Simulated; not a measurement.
{"formula": "CoPt3", "space_group": "Pm-3m", "property": "pair of antisites", "of": {"defect": "Co and Pt on each other's sites", "charge": 0}, "method": {"name": "r²SCAN supercell, relaxed in a fixed cell", "program": "dft", "known_error": "It wasn't checked against measurement; in seven tests a larger cell changed it by up to 0.34 eV, and may change it by more where the two atoms aren't neighbours or leave their sites."}, "notes": ["Two nearby atoms of unlike elements, from among Co and Pt, were exchanged in a ferromagnetic supercell of 48 atoms that repeats every 9.5 Å, and all atoms were relaxed in the fixed cell.", "The values leave out spin–orbit coupling.", "The remaining notes are on the crystal's structure and ground state.", "r²SCAN can give a metal moments that are too large, or that the real one lacks, and can choose the wrong order."], "caution": "The crystal's structure or ground state is in some doubt; see the notes after the results.", "structure": {"cell": {"a": 3.871}, "sites": [["Co", "1a", 0, 0, 0], ["Pt", "3c", 0, 0.5, 0.5]], "relaxed_in": "r²SCAN", "starting_structure": "a measured one from the Crystallography Open Database"}, "values": {"energy_to_exchange_two_nearby_atoms_eV": 0.56}, "ground_state": {"method": "r²SCAN", "program": "dft", "energy_above_hull_meV_per_atom": 0, "magnetic_order": "ferromagnetic"}, "notes_on_the_results": {"notes": ["The pair is Co–Pt (2.74 Å), whose exchange takes 0.56 eV.", "The mean distance to the atoms that were nearest to each site goes from 2.74 to 2.76 Å with Pt on Co's site (11 Pt and 1 Co) and from 2.74 to 2.70 Å with Co on Pt's site (9 Pt and 3 Co).", "The exchanged atoms' moments: Co +2.3 μB, against +2.3 on its own site. Each is counted in a sphere whose size follows the atom's shortest bond, so part of a change can come from that. It changes the crystal's net moment by −0.11 μB.", "A learned potential (PET-OMat) gave DFT its first guess, and found no other low minimum by pushing the atoms around this pair, leaving aside any in which it goes back.", "The remaining notes are on the crystal's structure and ground state.", "Learned potentials relaxed some other structures of this formula and put them higher, and DFT didn't calculate them, so one may still be lower."]}, "run_times": {"this_property": ["The learned potential PET-OMat, relaxations of a supercell with an antisite pair (48 atoms, 1 defect position): 18 s on 16 vCPUs (AMD EPYC).", "r²SCAN relaxation in a fixed cell, 2 runs (48 atoms, 3×3×3 k-mesh, spin-polarised, 4 steps): 3.3 to 3.4 min each on 16 vCPUs (AMD EPYC).", "r²SCAN single point, 3 runs (48 atoms, 3×3×3 k-mesh, spin-polarised): 3.0 to 3.2 min each on 16 vCPUs (AMD EPYC), summing to 9.4 min.", "r²SCAN single point, 2 runs (4 atoms, spin-polarised): 8 s (324 k-points) and 38 s (2,592 k-points) on 4 vCPUs (AMD EPYC).", "r²SCAN single point (48 atoms, 6×6×6 k-mesh, spin-polarised): 8.7 min on 32 vCPUs (AMD EPYC).", "Together these used 9.1 vCPU-hours.", "Its runs, timed or not, include those on the perfect crystal."]}}